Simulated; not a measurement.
{"formula": "Pd(IO3)2", "space_group": "Pbca", "property": "point defect", "of": {"defect": "Cl on O's site", "site": ["O", "8c", 0.1178, 0.6764, 0.6054]}, "method": {"name": "HSE06 supercell at one k-point, with the atoms held where r²SCAN+rVV10 left them after a search in PBEsol, and corrected for its size", "program": "VASP 6.6.1, with our DFT code for the band gap and the permittivities, and pydefect 0.10.1 for the correction"}, "notes": ["Charges from +1 to −1 were calculated, in a supercell of 144 atoms whose images lie 11.9 Å apart. There, at one mean-value k-point, away from Γ, VASP relaxed 13 defect structures with PBEsol, and then, with r²SCAN+rVV10, the best at each charge that the defect held. A relaxation stops, often at its first step in the second functional, once it is predicted to gain under 4 meV more in the first or 8 meV in the second, and that gain is counted. One that runs out of steps may have up to 50 meV left. The size correction (after Kumagai and Oba) uses a static permittivity of 8.5 to 9.7 by axis. Of three sites it is on the one that is lowest at a charge of +1, by 0.18 and 0.51 eV in PBEsol. Its other charges were started only there, and on another site its levels may differ.", "Only the nearest neighbours are listed, so longer bonds may be left out.", "The remaining notes are on the crystal's structure and ground state.", "In our tests on compounds of Rh, Ir, Pd, Pt or Au with oxygen or a halogen, the gap in r²SCAN+rVV10 was typically 30 to 50% narrower than HSE06's, which may itself be too wide."], "caution": "Some of these results are doubtful; see the notes after them.", "values": {"host_band_gap_eV": 2.85, "stable_charges": [1, 0, -1], "transition_levels": [{"charges": "+1/0", "above_valence_band_eV": 1.63, "below_conduction_band_eV": 1.22}, {"charges": "0/-1", "above_valence_band_eV": 1.81, "below_conduction_band_eV": 1.04}]}, "structure": {"cell": {"a": 5.858, "b": 5.947, "c": 14.876}, "sites": [["Pd", "4a", 0, 0, 0], ["I", "8c", 0.0355, 0.076, 0.3482], ["O", "8c", 0.1178, 0.6764, 0.6054], ["O", "8c", 0.1849, -0.0138, 0.4495], ["O", "8c", 0.2429, 0.7216, 0.2853]], "relaxed_in": "r²SCAN+rVV10", "starting_structure": "a measured one from the Crystallography Open Database"}, "ground_state": {"method": "r²SCAN+rVV10", "program": "our DFT code", "energy_above_hull_meV_per_atom": 7, "magnetic_order": "none"}, "notes_on_the_results": {"notes": ["VASP then ran HSE06 on three of the defect's structures and on the perfect cell, with the atoms held. Those are the states that were stable in r²SCAN or might become so, and the hybrid hasn't tested any other charge. The valence-band top is the perfect cell's highest level, moved by r²SCAN's step from its k-point to the true top, and the gap of 2.9 eV is HSE06's by our DFT code. These values leave out spin–orbit coupling, which narrows the ground state's gap by 0.04 eV.", "As the Fermi level rises through the gap, the defect's charge goes from +1 to 0, then −1. (+1/0) lies 1.63 eV above the valence-band top and 1.22 eV below the conduction-band bottom. (0/−1) lies 1.81 eV above the valence-band top and 1.04 eV below the conduction-band bottom.", "Counting from the valence-band top, the study from r²SCAN+rVV10's energies, in the same gap, has (+1/0) at 1.58 eV; (0/−1) at 1.80 eV.", "At a charge of +1, it has 1 Pd at 2.23 Å and 1 I at 2.57 Å, where O had 1 I at 1.86 Å and 1 Pd at 2.01 Å. At a charge of 0, with one unpaired electron and 50% of the atoms' spin on one I, it has 1 Pd at 2.22 Å, where O had 1 I at 1.86 Å and 1 Pd at 2.01 Å (of which 1 I is now 2.74 Å away), and lies 0.3 Å off the site. At a charge of −1, it has 1 Pd at 2.22 Å, where O had 1 I at 1.86 Å and 1 Pd at 2.01 Å (of which 1 I is now 2.75 Å away), and lies 0.4 Å off the site.", "At a charge of −1, HSE06 leaves a force of 1.0 eV/Å, net of any in the perfect cell, on an atom, so that state might gain up to some tenths of an eV by relaxing.", "The charge 0 is stable by only 0.09 eV, which is within this method's error, so it may not be stable at all. In such a compound of Pd, HSE06's gap may be too wide as well as too narrow, and the levels' depths err with it."], "on_the_method": {"known_error": "Twenty donors' levels were 0.13 eV from measured ones on average, but the eight deeper than 0.1 eV were 0.3 off and the worst 1.2."}}, "run_times": {"this_property": ["Our DFT code, r²SCAN single point (36 atoms, 18 k-points): 19 s on 4 vCPUs (AMD EPYC).", "Our DFT code, r²SCAN single point (36 atoms, 80 k-points): 33 s on 16 vCPUs (Intel Xeon).", "Our DFT code, r²SCAN single point with band energies, 3 runs (36 atoms, 18 k-points): from 10 s (bands at 10 k-points) to 27 s (bands at 50 k-points) on 16 vCPUs, summing to 51 s.", "Our DFT code, HSE06 single point with band energies (36 atoms, 36 k-points, bands at 4 k-points): 7.5 min on 32 vCPUs (Intel Xeon).", "Our DFT code, r²SCAN single point with band energies (36 atoms, 36 k-points, bands at 4 k-points): 29 s on 16 vCPUs (Intel Xeon).", "Our DFT code, r²SCAN DFPT Γ-point phonons, permittivity and Born charges with their ground state (36 atoms, 32 k-points, further k-points of its own for the field's response): 3.0 min on 16 vCPUs (AMD EPYC).", "pydefect, finite-size charge corrections, 14 runs: 2 to 3 s each on 4 vCPUs (AMD EPYC), summing to 39 s.", "Its runs, timed or not, include those on the perfect crystal, and the semilocal search for the defect's structures."]}}